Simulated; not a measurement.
{"formula": "Co3B7O13Br", "space_group": "F222", "property": "refractive index and optical absorption", "method": {"name": "r²SCAN+U by independent particles, moved to HSE06's gap, without excitons, local fields, phonons or spin–orbit coupling", "program": "dft", "known_error": "We have no test on magnets, and in our tests on 54 other crystals with direct gaps over 1.2 eV, it missed the refractive index measured below the gap by 3% on average."}, "notes": ["In a magnet one shift for all transitions is crude, and those within an ion's own shell, which colour many such crystals, are missing.", "The onsets share the error of HSE06's gap. In our tests on 44 magnetic insulators of 3d metals, HSE06 missed the measured gap, mostly an edge of absorption, by 0.7 eV on average, and was usually too wide.", "Coordinates of k are in the reciprocal axes of the conventional cell.", "The remaining notes are on the crystal's structure and ground state.", "In our tests on oxides, the gap in r²SCAN with a U missed measured ones by 0.5 eV on average, and was about as often too wide as too narrow.", "r²SCAN+U can choose the wrong magnetic order, or give one to a crystal that really has none.", "With a U, an order of the d orbitals can distort a crystal far more than it really does."], "caution": "Some of these results are doubtful; see the notes after them.", "structure": {"cell": {"a": 12.067, "b": 12.085, "c": 12.095}, "sites": [["Co", "8e", 0.2411, 0, 0], ["Co", "8f", 0, 0.2646, 0], ["Co", "8g", 0, 0, 0.242], ["B", "8h", 0.25, 0.25, 0.0002], ["B", "8i", 0.25, 0.5004, 0.25], ["B", "8j", 0.0003, 0.25, 0.25], ["B", "16k", 0.17, 0.1693, 0.33], ["B", "16k", 0.1695, 0.1704, 0.8304], ["O", "4c", 0.25, 0.25, 0.25], ["O", "4d", 0.25, 0.25, 0.75], ["O", "16k", 0.0697, 0.1532, 0.7694], ["O", "16k", 0.0702, 0.2304, 0.3469], ["O", "16k", 0.1528, 0.0695, 0.269], ["O", "16k", 0.1525, 0.2311, 0.9304], ["O", "16k", 0.2304, 0.0702, 0.847], ["O", "16k", 0.2309, 0.1525, 0.4301], ["Br", "4a", 0, 0, 0], ["Br", "4b", 0, 0, 0.5]], "relaxed_in": "r²SCAN+U (U = 2.3 eV on Co)", "starting_structure": "a calculated one from the Materials Cloud three-dimensional crystals database, as copied in the data set Massive Atomic Diversity"}, "values": {"refractive_index_at_long_wavelengths": 1.8, "electronic_permittivity": 3.22, "refractive_index_at_589_nm": 1.82, "birefringence_at_long_wavelengths": 0.002, "birefringence_at_589_nm": 0.001, "abbe_number": 48, "onset_of_direct_absorption_at_1_per_μm_eV": 4.9, "onset_above_band_gap_eV": 0.07, "onset_of_direct_absorption_at_10_per_μm_eV": 5.24, "direct_absorption_at_589_nm_per_μm": 0, "efficiency_of_an_ideal_solar_cell_0.5_μm_thick_by_direct_absorption_percent": 0.0}, "ground_state": {"method": "r²SCAN+U", "program": "dft", "energy_above_hull_meV_per_atom": 9, "magnetic_order": "antiferromagnetic"}, "notes_on_the_results": {"notes": ["Every transition is moved up by 1.04 eV, which makes the least direct gap 4.86 eV, as in HSE06. The band gap in HSE06 is 4.83 eV, and without phonons nothing is absorbed between the two.", "The transition across r²SCAN+U's least direct gap, at a point near k = (0.56, 0.01, 0.08), is weak: its Kane energy 2|p|²/m is 0.10 eV, as a mean over polarisations (0.11 along a, 0.10 along b and 0.09 along c). Several states lie at each end, and the Kane energy is summed over those at one end. No transition at that point up to 3.0 eV higher has a mean Kane energy of 1 eV.", "The polarisations' onsets lie close together: their spread, from where one reaches 1 per μm to where all do, is 0.02 eV.", "Up to 12 eV, the mean ε₂, smoothed by 0.1 eV, has peaks of 2.0 at 5.6 eV and 3.2 at 9.4 eV.", "The order of its spins splits polarisations that the given structure makes alike, so the spread of the onsets is unsure, and the birefringence may owe something to that order.", "The remaining notes are on the crystal's structure and ground state.", "The crystal's relaxation began in space group F-43c with 48 atoms in the primitive cell, and didn't keep that symmetry.", "The crystal lies 9 meV per atom above another structure of this formula, in space group Pca2_1."]}, "run_times": {"this_property": ["HSE06 single point with band energies (48 atoms, 16 k-points, bands at 6 k-points, spin-polarised): 4.7 min on 16 vCPUs (AMD EPYC).", "r²SCAN+U single point with independent-particle optics (48 atoms, 5×5×5 k-mesh, 298 bands, k·p interpolation between the k-points, spin-polarised): 9.7 min on 16 vCPUs (AMD EPYC).", "r²SCAN+U single point with independent-particle optics (48 atoms, 5×5×5 k-mesh, 1 k-point for the optics, 101 empty bands, spin-polarised): 12 min on 16 vCPUs (AMD EPYC).", "Together these used 6.9 vCPU-hours."]}}